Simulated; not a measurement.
{"formula": "Sr4Ga2O7", "space_group": "P2_1/c", "property": "band gap under pressure", "method": {"name": "r²SCAN, from cells of slightly less and more volume with the shape and atoms relaxed, at 0 K", "program": "dft", "known_error": "In our tests of r²SCAN on nine mostly stiff crystals without moments, the gap's dE/d ln V was on average 1.0 eV from the measured one and its dE/dP 7 meV per GPa, though a soft crystal's error per GPa can be many times that."}, "notes": ["The remaining notes are on the crystal's structure and ground state.", "The gap in r²SCAN is typically 20 to 30% too narrow, by our tests."], "caution": "Some of these results are doubtful; see the notes after them.", "structure": {"cell": {"a": 16.947, "b": 10.21, "c": 7.01, "beta": 97.86}, "sites": [["Sr", "4e", 0.0888, 0.2074, 0.994], ["Sr", "4e", 0.0922, 0.5671, 0.1493], ["Sr", "4e", 0.242, 0.7139, 0.4609], ["Sr", "4e", 0.2523, 0.0475, 0.2935], ["Sr", "4e", 0.407, 0.2333, 0.0445], ["Sr", "4e", 0.4161, 0.6057, 0.148], ["Ga", "4e", 0.0685, 0.57, 0.7072], ["Ga", "4e", 0.268, 0.0629, 0.7991], ["Ga", "4e", 0.4115, 0.5759, 0.6855], ["O", "2a", 0, 0, 0], ["O", "4e", 0.0098, 0.1391, 0.6588], ["O", "4e", 0.1104, 0.0817, 0.3291], ["O", "4e", 0.1415, 0.6987, 0.6935], ["O", "4e", 0.1851, 0.0335, 0.937], ["O", "4e", 0.2523, 0.5616, 0.1076], ["O", "4e", 0.2925, 0.2269, 0.731], ["O", "4e", 0.336, 0.6797, 0.7769], ["O", "4e", 0.3622, 0.5057, 0.4502], ["O", "4e", 0.4254, 0.062, 0.3567], ["O", "4e", 0.4962, 0.681, 0.6708]], "relaxed_in": "r²SCAN", "starting_structure": "a guess, made by putting other elements into another crystal's structure, and relaxing or resizing it with learned potentials"}, "values": {"gap_slope_with_pressure_meV_per_GPa": null, "gap_slope_with_log_volume_eV": null, "least_direct_gap_slope_with_log_volume_eV": null, "hydrostatic_bulk_modulus_GPa": 72.8}, "ground_state": {"method": "r²SCAN", "program": "dft", "energy_above_hull_meV_per_atom": 0, "band_gap_eV": 3.82, "magnetic_order": "none"}, "notes_on_the_results": {"notes": ["With 2% less and more volume (steps of 0.02 in ln V), and the shape and atoms relaxed, the pressure changes by +1.46 and −1.45 GPa, which is a bulk modulus of 72.8 GPa. Each 1% of volume changes a by 0.40%, b by 0.18% and c by 0.41%, and the angles too.", "The r²SCAN gap changes by +86 meV when squeezed and by −96 meV when stretched. Those make no single slope. The squeezed side alone gives a dE/d ln V of −4.28 eV and the stretched side −4.78, and neither counts as a result.", "The least direct gap changes by +86 meV when squeezed and by −96 meV when stretched. Those make no single slope. The squeezed side alone gives a dE/d ln V of −4.28 eV and the stretched side −4.78, and neither counts as a result."]}, "run_times": {"this_property": ["r²SCAN relaxation in a fixed cell, 7 runs (78 atoms, 36 k-points): from 82 s (6 steps) to 2.8 min (7 steps) on 16 vCPUs, summing to 15 min.", "r²SCAN single point with band energies, 3 runs (78 atoms, 12 k-points): from 23 s (bands at 18 k-points) to 60 s (bands at 40 k-points) on 16 vCPUs, summing to 2.1 min.", "Together these used 4.5 vCPU-hours."]}}